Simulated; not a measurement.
{"formula": "C4H5LiO6", "space_group": "P2_1", "property": "Pockels effect", "method": {"name": "r²SCAN perturbation theory for χ⁽²⁾, the Raman tensors and the Born charges, and r²SCAN+rVV10 finite displacements for the vibrations at Γ, in a clamped cell at 0 K and at low optical frequency", "program": "The DFT code, with our own scripts for combining those by Veithen, Gonze and Ghosez's formula", "known_error": "The error of these figures isn't known, since our tests against measurement counted no such run."}, "notes": ["The groups that contain hydrogen are held in one orientation here. In a real crystal such groups often turn or are disordered, which can average their share of the effect away.", "The remaining notes are on the crystal's structure and ground state.", "The gap in r²SCAN+rVV10 is typically 20 to 30% too narrow, by our tests."], "caution": "Some of these results are doubtful; see the notes after them.", "structure": {"cell": {"a": 5.027, "b": 8.22, "c": 7.407, "beta": 107.7}, "sites": [["Li", "2a", 0.0507, 0, 0.1601], ["H", "2a", 0.0974, 0.2969, 0.1384], ["H", "2a", 0.1414, 0.1765, 0.8701], ["H", "2a", 0.339, 0.7375, 0.6961], ["H", "2a", 0.3904, 0.3762, 0.6383], ["H", "2a", 0.4231, 0.031, 0.7412], ["C", "2a", 0.0151, 0.3651, 0.4764], ["C", "2a", 0.1737, 0.8143, 0.7177], ["C", "2a", 0.3021, 0.9704, 0.8224], ["C", "2a", 0.4992, 0.9221, 0.0161], ["O", "2a", 0.037, 0.7264, 0.8263], ["O", "2a", 0.0756, 0.065, 0.8373], ["O", "2a", 0.0852, 0.9346, 0.414], ["O", "2a", 0.2705, 0.3585, 0.9807], ["O", "2a", 0.2801, 0.3319, 0.5095], ["O", "2a", 0.4227, 0.9458, 0.1601]], "relaxed_in": "r²SCAN+rVV10", "starting_structure": "a measured one from the Crystallography Open Database"}, "values": {"largest_r_pm_per_V": null, "largest_n3r_pm_per_V": null, "largest_n3r_over_the_permittivity_along_the_field_pm_per_V": null}, "ground_state": {"method": "r²SCAN+rVV10", "program": "dft", "energy_above_hull_meV_per_atom": 132, "magnetic_order": "none"}, "notes_on_the_results": {"notes": ["This run failed a check, so its figures are only in these notes, as calculated, and aren't given as values. The polar vibrations' springs are so weak, above all that of the one at 70 cm⁻¹, that an error of 0.06 eV/Å² in the force constants could change the result by more than a quarter. That vibration's kinetic energy is 91% O.", "The electrons' response keeps r²SCAN's own gap, which is about 5.0 eV on its k-mesh, though a mesh can miss the band edges. The cell is clamped, as above its acoustic resonances, so the part that a piezoelectric strain adds is left out.", "r in pm/V, with its electrons' and its ions' parts in brackets, and x along a, y along b and z normal to both: r₄₃ = −1.57 (−0.31, −1.26), r₆₃ = +1.53 (+0.15, +1.38), r₄₁ = +0.76 (+0.14, +0.62), r₆₁ = −0.45 (+0.06, −0.51), r₅₂ = +0.39 (+0.13, +0.26), r₂₂ = −0.37 (−0.10, −0.27), and the other independent entries are smaller.", "The largest coefficient for any polarisation of the light and direction of the field is 2.41 pm/V, for light polarised at θ = 58° from z and φ = 124° from x, and a field at θ = 25° from z and φ = 148° from x. The clamped permittivity along that field is 4.90.", "Of that coefficient, taken as positive, the electrons give +0.36 pm/V and the ions +2.06. The ions' largest part comes from the vibration at 70 cm⁻¹ (+2.14 pm/V, with its kinetic energy 91% on O). An assumed error of 0.06 eV/Å² in the force constants could change the largest r by about 0.61 pm/V.", "The electrons' refractive index n at low frequency is 1.470 for light polarised along b; 1.546 at θ = 80° from z and φ = 180° from x; 1.579 at θ = 10° from z and φ = 0° from x (x lies along a, and z is normal to a and b). A field E changes the refractive index n by −n³rE/2.", "The product n³r reaches 8.40 pm/V, for about the same light and field as r.", "The ratio of n³r to the clamped permittivity along the field reaches 1.79 pm/V, for light polarised at θ = 55° from z and φ = 126° from x, and a field at θ = 45° from z and φ = 139° from x. There n is 1.519, the clamped permittivity is 4.39, and r is 2.24 pm/V, of which the electrons give +0.36 pm/V and the ions +1.89. The ions' largest part comes from the vibration at 70 cm⁻¹ (+1.82 pm/V, with its kinetic energy 91% on O). An assumed error of 0.06 eV/Å² in the force constants could change the r in the largest n³r over the permittivity by about 0.52 pm/V."]}, "run_times": {"this_property": ["r²SCAN DFPT Raman tensors and χ⁽²⁾ with their ground state (32 atoms, 18 k-points, 36-point k-mesh for the density and further k-points of its own for the field's response): 65 s on 16 vCPUs (AMD EPYC).", "r²SCAN+rVV10 finite-difference Γ-point phonons with their ground state (32 atoms, 36 k-points): 5.3 min on 16 vCPUs (AMD EPYC).", "r²SCAN DFPT permittivity and Born charges with their ground state (32 atoms, 36 k-points, further k-points of its own for the field's response): 17 s on 16 vCPUs (AMD EPYC).", "Together these used 1.8 vCPU-hours."]}}